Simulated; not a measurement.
{"formula": "Ca2Mg2GeSi", "space_group": "P4mm", "property": "point defect", "of": {"defect": "Ni on Mg's site"}, "method": {"name": "HSE06 supercell at one k-point, with the atoms held where r²SCAN left them after a search in PBEsol, and corrected for its size", "program": "VASP 6.6.1, with our DFT code for the band gap and the permittivities, and pydefect 0.10.1 for the correction", "known_error": "Twelve levels of V to Ni in five semiconductors, none an oxide or halide, lay 0.2 eV too near the valence band on average and up to 0.75."}, "notes": ["Charges from +4 to −2 were calculated, in a supercell of 48 atoms whose images lie 11.4 Å apart. There, at one mean-value k-point, away from Γ, VASP relaxed 32 defect structures with PBEsol, and then, with r²SCAN, the best at each charge that the defect held. A relaxation stops, often at its first step in the second functional, once it is predicted to gain under 4 meV more in the first or 8 meV in the second, and that gain is counted. One that runs out of steps may have up to 50 meV left. The size correction (after Kumagai and Oba) uses a static permittivity of 23 to 27 by axis, from our DFT code's perturbation theory with r²SCAN. That functional gives this crystal a direct gap of only 0.32 eV, so the permittivity is a rough one, from a coarse k-mesh that avoids the points of high symmetry.", "VASP then ran HSE06 on four of the defect's structures and on the perfect cell, with the atoms held. Those are the states that were stable in r²SCAN or might become so, with any other spin that lay lowest in PBEsol but that neither of the two could hold, and the hybrid hasn't tested any other charge. The valence-band top is the perfect cell's highest level, moved by r²SCAN's step from its k-point to the true top, and the gap of 0.5 eV is HSE06's by our DFT code.", "Where Ni has a partly filled d or f shell, its levels are less sure, since its structures and spins come from semilocal functionals, and a hybrid too can misplace such a shell.", "An electron that might trap itself beside it wasn't sought. Only the nearest neighbours are listed, so longer bonds may be left out."], "caution": "Some of these results are doubtful; see the notes after them.", "values": {"host_band_gap_eV": 0.5, "stable_charges": [0, -1], "further_charges_may_be_stable": true, "transition_levels": [{"charges": "0/-1", "above_valence_band_eV": null, "below_conduction_band_eV": null}]}, "structure": {"cell": {"a": 4.391, "c": 7.295}, "sites": [["Ca", "1a", 0, 0, 0], ["Ca", "1b", 0.5, 0.5, 0.3086], ["Mg", "2c", 0.5, 0, 0.6554], ["Ge", "1a", 0, 0, 0.4214], ["Si", "1b", 0.5, 0.5, 0.8853]], "relaxed_in": "r²SCAN", "starting_structure": "a calculated one from the Open Quantum Materials Database"}, "ground_state": {"method": "r²SCAN", "program": "our DFT code", "energy_above_hull_meV_per_atom": 24, "magnetic_order": "none"}, "notes_on_the_results": {"notes": ["As the Fermi level rises through the gap, the defect's charge goes from 0 to −1. (0/−1) isn't settled: at a charge of 0, a further hole may well be held like the one before it, but this method can't show by how much. It isn't known whether the defect can turn positive.", "Counting from the valence-band top, the study from r²SCAN's energies, in the same gap, has (0/−1) at 0.07 eV; (−1/−2) at 0.36 eV.", "At a charge of −1, with one unpaired electron and 97% of the atoms' spin on one Ni, it has 2 Si at 2.58 Å, 2 Ge at 2.81 to 2.84 Å, 4 Mg at 2.98 to 3.01 Å and 4 Ca at 3.14 to 3.39 Å, where Mg had 2 Si at 2.76 Å, 2 Ge at 2.78 Å, 4 Mg at 3.10 Å and 4 Ca at 3.34 Å.", "These further numbers aren't settled. By HSE06's own states, at +1, 0, −1 and −2, (0/−1) lies 0.16 eV inside the valence band.", "The remaining notes are on the crystal's structure and ground state.", "In r²SCAN, a gap as narrow as this crystal's is often half the real one, or less."]}, "run_times": {"this_property": ["Our DFT code, r²SCAN single point (6 atoms, 64 k-points): 7 s on 4 vCPUs (Intel Xeon).", "Our DFT code, HSE06 single point with band energies, 6 runs (6 atoms, 108 k-points): from 31 s (bands at 4 k-points) to 97 s (bands at 6 k-points) on 16 vCPUs, summing to 6.1 min.", "Our DFT code, r²SCAN single point with band energies (6 atoms, 128 k-points, bands at 4 k-points): 9 s on 4 vCPUs (Intel Xeon).", "Our DFT code, r²SCAN DFPT permittivity and Born charges with their ground state (6 atoms, 75 k-points): 3.2 min on 4 vCPUs (Intel Xeon).", "Our DFT code, r²SCAN DFPT Γ-point phonons with their ground state (6 atoms, 75 k-points): 10 min on 4 vCPUs (Intel Xeon).", "pydefect, finite-size charge corrections, 42 runs: 1 to 2 s each on 4 vCPUs, summing to 83 s.", "Its runs, timed or not, include those on the perfect crystal, and the semilocal search for the defect's structures."]}}